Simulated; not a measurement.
{"material": "amorphous SiO₂/largely crystalline HfO₂ with an oxide layer of 75% Sn and 25% Sr", "family": "dipole layers between amorphous silica and largely crystalline hafnia", "design": {"dopant": "Sr", "codopant": "Sn", "share": 75}, "added_cations_1e14_per_cm2": {"Sn": 5.44, "Sr": 1.81}, "method": "Learned potentials made this structure. NEP89 quenched the two films, and PET-MAD relaxed them, and then, with every mass set to 25 u, melted the middle of the stack at 5000 K, held it at 3200 K for 4.5 ps, cooled it to 1400 K in 9 ps and then to 100 K, and relaxed it. r²SCAN in our DFT code at 500 eV (PAW, Γ point, dipole correction) then relaxed it for up to 12 steps, towards 0.12 eV/Å. Atoms tagged 0 stayed where the potentials put them, and those tagged 2 moved as one body. The undoped stacks' and crystalline oxides' values were calculated beforehand in our DFT code, with the same PAW files. A threshold shift is the vacuum step of a blank, which is the same stack with a layer of HfO₂, less this stack's.", "check_against_measurements": {"summary": "This method missed its check against measured shifts twice. At first, against the stack with no layer, only three of La, Al, Y, Mg and Sc had the right sign, where four were asked. The blank was brought in after that, and Ti, Ta, Sr and three lanthanides were tried, the last with Y standing in for them in the melt. Differences between layers were then 0.32 V off (root mean square), where 0.25 was allowed and predicting no change gives 0.44. Against the blank, ten of the 11 shifts were too negative, and two of the three measured as positive weren't reproduced. The most negative shift was about twice the largest reported for it, and for the four new elements with negative measured shifts, differences were no better than predicting none. So the check supports a large change's direction, and not its size. Most measured doses are unknown, and two values are inferred from abstracts. The other elements, and the gap, thickness and energy, are unchecked.", "properties": {"threshold shift": {"bar": "missed, with differences between layers 0.32 V off, where 0.25 was allowed and predicting no change gives 0.44, and two of three measured positive shifts not reproduced", "least_change_taken_as_resolved": "0.75 V"}}}, "limits": "There is no silicon channel, gate metal or fixed charge, and the layer was put at the interface by hand. The potentials have no explicit long-range electrostatics. PET-MAD's energies favour large dipoles more than r²SCAN's do, so it probably exaggerates differences between layers. The slab's free faces can set its gap. The melt's height is fixed by an assumed volume for each oxide, which the added thickness mostly repeats.", "zero_of_the_shifts": "The blank only adds HfO₂ to HfO₂, which should shift nothing, yet its vacuum step lies 0.26 ± 0.05 V from that of the stack with no layer, for an unknown cause. So the zero of these shifts is unsure by about that much, and those from the blank were mostly more negative than the measured ones.", "cells": 123, "threshold_shift_V": {"mean": -0.288, "standard_error": 0.073}, "added_thickness_angstrom": {"mean": 2.699, "standard_error": 0.02}, "slab_gap_r2SCAN_plus_HSE06_opening_eV": {"mean": 3.731, "standard_error": 0.052}, "energy_per_cation_from_crystalline_oxide_eV": {"mean": 0.205, "standard_error": 0.032}, "single_cells_shifts_V": [1.19, -0.35, -0.71, 0.25, -0.89, 0.33, -0.66, -0.04, -1.39, 0.57, -1.26, -1.33, 0.6, 0.02, -0.86, 0.99, -1.66, 0.26, -0.43, 0.79, -0.92, -0.87, -0.26, -1.07, -0.28, 0.23, -0.42, -0.19, 1.48, -0.37, -0.6, -0.8, -0.34, -0.5, 0.15, -1.86, -0.12, 0.02, -0.38, -1.69, 0.98, -0.82, -3.03, -0.4, -0.63, 0.12, 0.05, 0.78, -0.46, -1.97, -1.03, 0.73, 0.09, -1.13, -0.58, 0.1, -1.43, -0.13, 0.11, -0.4, 1.07, 0.05, -0.66, -1.25, 0.77, -0.79, 0.63, -0.46, 0.75, 1.6, 0.3, -1.28, -2.24, -0.44, 0.0, -0.62, 0.63, -1.26, 0.21, 0.1, 0.09, 0.01, -0.45, 0.01, -0.37, -0.44, -0.33, 0.72, -1.14, -0.68, 0.18, -0.22, -1.16, -0.79, 0.3, -1.11, -1.05, -1.3, -0.15, 0.01, -1.17, -0.61, -0.6, -0.9, 0.25, 0.41, -1.67, 1.04, -0.71, -0.35, -0.36, 0.14, 0.26, -0.71, 0.97, -0.37, 0.33, 0.19, 1.03, 0.38, -0.71, 1.59, -0.71], "report": "Means over 123 cells, each ± its standard error. Learned potentials melted, quenched and relaxed them, and r²SCAN relaxed their middles further.\nLeft out: 4 because the gap was under 0.2 eV; 1 because an atom of the melt reached an outer face.\nThreshold shift from the blank: −0.29 ± 0.07 V. Single cells scatter by 0.81 V, with quartiles of −0.79, −0.35 and +0.22 V.\nThat is a dipole of −0.11 ± 0.03 D for each added cation, counted positive where the hafnia's side is positive.\nFrom the stack with no layer, the shift would be −0.02 ± 0.08 V. The check against measurements didn't settle which zero is better.\nFormal ionic charges on the same atoms, with no electronic screening, would give −1.11 ± 0.35 V from the blank.\nIn 4 of the cells, HSE06 at fixed atoms moves the shift by +0.00 ± 0.02 V. That isn't included.\nNo measured shift was compared for Sn.\nMeasured with Sr alone, in other stacks: the most negative of five caps of unknown dose (Kirsch et al., Applied Physics Letters, 2008), whose shifts were 0.25 to 0.6 V in size (Sivasubramani et al., VLSI Symposium 2007).\nSn: effective coordination number 4.9, with Sn–O bonds of 2.02 Å. Of its oxygens, 36% also bind Si and 55% Hf. Its depths have a standard deviation of 1.9 Å.\nSr: effective coordination number 5.4, with Sr–O bonds of 2.56 Å. Of its oxygens, 45% also bind Si and 51% Hf. Its depths have a standard deviation of 2.1 Å.\nAgainst the stack with no layer, Si–O–Si bridges change by −1.9 ± 0.2 a cell, and oxygens on just one Si by +3.9 ± 0.5. Against the blank, whose HfO₂ itself opens about two bridges, they change by +0.1 ± 0.2 and −0.1 ± 0.4.\nCells with an O–O bond: 4.\nThickness added to the stack with no layer: +2.70 ± 0.02 Å. The melt was held 2.73 Å taller, by an assumed 37.6 Å³ for each added cation with its oxygen, so this thickness mostly repeats an input.\nGap of the whole slab: 3.73 ± 0.05 eV, against 5.09 in the blank. It is r²SCAN's mean of 2.60 eV, plus the 1.13 eV that HSE06 adds in 4 of the cells.\nIn r²SCAN the highest filled state lies 94% on O, with 27% in the two unmelted outer layers. In r²SCAN the lowest empty state lies 59% on O, 33% on Sn, with 2% in the two unmelted outer layers. A state's shares are as our DFT code divides it among the atoms, and another division would give other shares.\nEnergy to take in a cation from SnO₂ (space group 136, relaxed in r²SCAN in VASP) and SrO (space group 225, relaxed in r²SCAN in VASP): +0.20 ± 0.03 eV. It includes what the fast quench leaves in the glass.\nr²SCAN's root mean square force on the melted atoms was 0.20 eV/Å before it relaxed them. The largest force left in a cell has a median of 0.10 eV/Å, and is at most 3.20.", "run_times": ["melt and quench of 2 cells with the learned potential PET-MAD, 64 runs (166 atoms): 2,169 to 5,450 s each on 4 vCPUs (AMD EPYC, Intel Xeon).", "r²SCAN relaxation in our DFT code, 127 runs (166 atoms): 110 to 1,096 s each on 16 vCPUs (AMD EPYC, Intel Xeon).", "HSE06 single point in our DFT code, 4 runs (166 atoms): 696 to 1,161 s each on 16 vCPUs (Intel Xeon)."]}